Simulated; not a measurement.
{"formula": "MnPd7P2", "space_group": "I4/mmm", "property": "orbital make-up of the electronic states", "method": {"name": "r²SCAN, with Löwdin's projections of the states", "program": "our DFT code", "known_error": "In our tests on 61 crystals, our DFT code and VASP agreed within 0.05 eV on a centre and 1 point on a share nine times in ten, but another choice of orbitals often changes a share by 10 to 60% of itself, and typically moves a centre by 0.1 eV, or by 0.3 for an early metal's d and 0.7 for a metal's p."}, "notes": ["Our DFT code projects the states on free atoms' orbitals, made orthogonal by Löwdin's method, and our own script averages over energy, so counts and shares are approximate.", "A shell's centre is the mean energy of the middle 80% of its filled states, over all its element's atoms, and its marks are the means around their 10% and 90% points. Its count includes its share of the bonds, so a formally empty shell has one too.", "Energies are from the Fermi level, and states are counted down to −12 eV, or −17 for P 3p. A shell may have gaps between its marks, so its centre is a mean and needn't be a level. Weight in a distant band can pull a mark far out, and the centre too.", "Densities of states are of both spins, and are converged to about 5%, except beside narrow peaks and in dips. Those at the Fermi level are averaged over about 0.1 eV, so beside a steep edge they take in its tail.", "The rest of the states lies in shells that aren't named, such as most elements' outer s, or in no orbital, as between the atoms. Most metals' empty p shells aren't projected on, so their neighbours' counts and shares take in part of that weight.", "The remaining notes are on the crystal's structure and ground state.", "r²SCAN can give a metal moments that are too large, or that the real one lacks, and can choose the wrong order."], "structure": {"cell": {"a": 3.94, "c": 19.409}, "sites": [["Mn", "2a", 0, 0, 0], ["Pd", "2b", 0, 0, 0.5], ["Pd", "4d", 0, 0.5, 0.25], ["Pd", "8g", 0, 0.5, 0.1035], ["P", "4e", 0, 0, 0.3292]], "relaxed_in": "r²SCAN", "starting_structure": "a calculated one from the Alexandria database"}, "values": {"filled_shells": {"Mn 3d": {"electrons_per_atom": 5.4, "centre_eV": -3.09, "lower_mark_eV": -4.7, "upper_mark_eV": -1.4}, "Pd 4d": {"electrons_per_atom": 9.2, "centre_eV": -3.43, "lower_mark_eV": -5.7, "upper_mark_eV": -1.5}, "P 3p": {"electrons_per_atom": 3.5, "centre_eV": -5.53, "lower_mark_eV": -7.2, "upper_mark_eV": -1.1}}, "states_at_the_fermi_level_per_eV_per_atom": 0.41, "mean_states_per_eV_per_atom_in_ranges_from_the_fermi_level": {"−1.5 to 0 eV": 0.56, "−0.3 to 0 eV": 0.36, "0 to 0.3 eV": 0.44, "0 to 1.5 eV": 0.37}, "shares_at_the_fermi_level_percent": {"Pd 4d": 50, "P 3p": 25, "Mn 3d": 4, "the rest": 21}, "states_at_the_fermi_level_per_eV_per_atom_of_its_element": {"Mn 3d": 0.15, "Pd 4d": 0.29, "P 3p": 0.52}}, "ground_state": {"method": "r²SCAN", "program": "our DFT code", "energy_above_hull_meV_per_atom": 16, "magnetic_order": "ferromagnetic"}, "notes_on_the_results": {"notes": ["Within 1.5 eV of the Fermi level the density of states, per eV and atom and averaged over about 0.1 eV, is highest (0.96) at the lower end of that range. Within 1.5 eV of the Fermi level it is lowest (0.30) at −0.35 eV."]}, "run_times": {"this_property": ["Our DFT code, r²SCAN single point with density of states (10 atoms, 9×9×9 k-mesh, 17×17×17 k-mesh for the density of states, spin-polarised): 72 s on 16 vCPUs (AMD EPYC)."]}}